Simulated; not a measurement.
{"formula": "Cs2CuHgBr6", "space_group": "I4/mmm", "property": "orbital make-up of the electronic states", "method": {"name": "r²SCAN+U+rVV10 (U = 3 eV on Cu), with Löwdin's projections of the states", "program": "our DFT code", "known_error": "In our tests on eleven compounds of Cr to Ni, VASP's U, which acts on other orbitals than our DFT code's, gave the d states 1 to 9 points more of the valence edge, in one made the lowest empty state another band's, and moved the d states' centre up by up to 0.4 eV and the anion's p down by up to 0.6 in the five where those were compared, while another choice of orbitals often changes a share by 10 to 60% of itself."}, "notes": ["Our DFT code projects the states on free atoms' orbitals, made orthogonal by Löwdin's method, and our own script averages over energy, so counts and shares are approximate.", "A shell's centre is the mean energy of the middle 80% of its filled states, over all its element's atoms, and its marks are the means around their 10% and 90% points. Its count includes its share of the bonds, so a formally empty shell has one too.", "Energies are from the valence-band top, and states are counted down to −12 eV, or −17 for Cs 5p, Hg 5d and Br 4p. A shell may have gaps between its marks, so its centre is a mean and needn't be a level. Weight in a distant band can pull a mark far out, and the centre too.", "The U lowers the filled states of the shell that it acts on and raises the empty ones, so these figures depend on its size.", "The shares of the highest filled and the lowest empty state are means over any states that are degenerate with them. Those within 0.3 eV can differ, since a flatter band nearby can outweigh that state.", "The rest of the states lies in shells that aren't named, such as most elements' outer s, or in no orbital, as between the atoms. Most metals' empty p shells aren't projected on, so their neighbours' counts and shares take in part of that weight.", "The empty d shell of Cs isn't projected on, so the other atoms' shares take in part of that weight.", "These states are calculated without spin–orbit coupling, which would split Br 4p, Cs 5p and Hg 5d.", "The remaining notes are on the crystal's structure and ground state.", "In our tests on five chlorides and bromides, the gap in r²SCAN with a U was up to 1.5 eV too narrow.", "r²SCAN+U+rVV10 can choose the wrong magnetic order, or give one to a crystal that really has none."], "caution": "The crystal's structure or ground state is in some doubt; see the notes after the results.", "structure": {"cell": {"a": 7.696, "c": 10.983}, "sites": [["Cs", "4d", 0, 0.5, 0.25], ["Cu", "2a", 0, 0, 0], ["Hg", "2b", 0, 0, 0.5], ["Br", "4e", 0, 0, 0.272], ["Br", "8h", 0.2237, 0.2237, 0]], "relaxed_in": "r²SCAN+U+rVV10 (U = 3 eV on Cu)", "starting_structure": "a calculated one, made by putting other elements into a structure from the Materials Project or the Crystallography Open Database and relaxing it with the learned potential PET-OMat"}, "values": {"filled_shells": {"Cs 5p": {"electrons_per_atom": 6.0, "centre_eV": -7.01, "lower_mark_eV": -7.1, "upper_mark_eV": -6.9}, "Cu 3d": {"electrons_per_atom": 9.5, "centre_eV": -3.39, "lower_mark_eV": -4.4, "upper_mark_eV": -1.7}, "Hg 5d": {"electrons_per_atom": 9.9, "centre_eV": -6.31, "lower_mark_eV": -6.9, "upper_mark_eV": -5.1}, "Br 4p": {"electrons_per_atom": 5.6, "centre_eV": -1.78, "lower_mark_eV": -4.1, "upper_mark_eV": -0.7}}, "shares_within_0.3_eV_of_the_valence_band_top_percent": {"Br 4p": 85, "Cu 3d": 10, "Hg 5d": 3, "the rest": 2}, "shares_within_0.3_eV_of_the_conduction_band_bottom_percent": {"Br 4p": 57, "Cu 3d": 36, "Hg 5d": 2, "the rest": 4}, "shares_of_the_highest_filled_state_percent": {"Br 4p": 81, "Cu 3d": 11, "Hg 5d": 6, "the rest": 2}, "shares_of_the_lowest_empty_state_percent": {"Br 4p": 58, "Cu 3d": 33, "Hg 5d": 4, "the rest": 6}}, "ground_state": {"method": "r²SCAN+U+rVV10", "program": "our DFT code", "energy_above_hull_meV_per_atom": 0, "magnetic_order": "antiferromagnetic"}, "notes_on_the_results": {"notes": ["The highest energy at which Cs 5p holds most of the states is −6.92 eV, with no empty range between that and the next filled states.", "The remaining notes are on the crystal's structure and ground state.", "The electrons with a U may settle in several states, and this is the lowest that a search found in this cell."]}, "run_times": {"this_property": ["Our DFT code, r²SCAN+U+rVV10 single point with density of states (20 atoms, 5×5×5 k-mesh, 9×9×9 k-mesh for the density of states, spin-polarised): 2.0 min on 16 vCPUs (AMD EPYC)."]}}